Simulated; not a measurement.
{"formula": "Eu6RuO12", "space_group": "R-3", "property": "relaxed structure and formation energy", "method": {"name": "r²SCAN", "program": "dft", "known_error": "On oxides and halides in our tests, it missed measured formation enthalpies by 0.07 eV per atom and volumes by 1% on average. Its competing phases and elements may have used any of our builds. Put on one zero, their energies agreed within 0.13 meV per atom in nine of ten, but about one magnetic run in fifty ended in another state."}, "notes": ["A learned potential took the relaxation's first steps, and DFT finished it. No distortion of lower symmetry was looked for, except any that an order of spins or orbitals brings, so the crystal may be unstable against one.", "The hull is built from a list of measured and predicted phases of these elements, in the same method. Most of those were relaxed by a learned potential and then loosely by DFT, which in a few left the potential's cell as it was.", "In our tests the cohesive energies of 22 transition metals missed by 0.4 eV per atom on average, and a compound carries its elements' errors in proportion.", "The states at the Fermi level are averaged over about 0.1 eV.", "A label such as O1 counts that element's sites, in the structure's order.", "The formation energy is relative to distorted bcc Eu (antiferromagnetic in r²SCAN), hcp Ru and O₂ molecules.", "Our list of phases has no other structure of this formula, so none was compared.", "r²SCAN can make the volume of a compound of divalent Eu 5% too small. It also binds trivalent Eu too weakly, by about 0.6 eV for each Eu atom beyond its usual error, in our test against measurement.", "The calculation leaves out spin–orbit coupling, which is strong on Ru, and can change or remove the moments, and with them the order and any gap.", "r²SCAN can give a metal moments that are too large, or that the real one lacks, and can choose the wrong order."], "caution": "Some of these results are doubtful; see the notes after them.", "structure": {"cell": {"a": 9.867, "c": 9.506}, "sites": [["Eu", "18f", 0.0494, 0.2587, 0.6528], ["Ru", "3a", 0, 0, 0], ["O", "18f", 0.0343, 0.2259, 0.4026], ["O", "18f", 0.0443, 0.1881, 0.8926]], "relaxed_in": "r²SCAN", "before_relaxation": {"source": "a guess, made by putting other elements into another crystal's structure, and relaxing or resizing it with learned potentials", "space_group": "R-3", "cell": {"a": 9.88, "c": 9.496}, "sites": [["Eu", "18f", 0.0498, 0.2585, 0.6537], ["Ru", "3a", 0, 0, 0], ["O", "18f", 0.0345, 0.2263, 0.4024], ["O", "18f", 0.0426, 0.1879, 0.8924]]}}, "values": {"formation_energy_eV_per_atom": -2.741, "energy_above_hull_meV_per_atom": 0, "cohesive_energy_eV_per_atom": 5.56, "band_gap_eV": 0.0, "states_at_fermi_level_per_eV_per_atom": 0.56, "unenhanced_sommerfeld_coefficient_mJ_per_K2_per_mol_of_atoms": 1.31, "density_g_per_cm3": 7.49, "volume_Å3_per_atom": 14.06, "magnetic_order": "ferromagnetic", "kind_of_order_is_decided_in_this_method": false, "net_moment_μB_per_formula_unit": 38.0, "dimensions_of_bonding": 3, "is_polar": false, "nearest_neighbours_Å": {"Ru–O": 1.97, "Eu–O": 2.21}, "neighbours": {"Eu": "7 O at 2.21 to 2.55 Å", "Ru": "6 O at 1.97 Å [RuO₆ octahedron, angles 84 to 96°]", "O1": "4 Eu at 2.21 to 2.40 Å", "O2": "1 Ru at 1.97 Å and 3 Eu (1 at 2.38, 1 at 2.45 and 1 at 2.55 Å)"}, "shortest_distances_of_other_pairs_Å": {"Eu–Ru": 3.58, "Eu–Eu": 3.58}, "lowest_mixture_of_other_formulas": [{"formula": "Eu3RuO7", "space_group": "Cmcm", "share_of_atoms": 0.579, "formation_energy_eV_per_atom": -2.577, "structure_is_from": "the Materials Project"}, {"formula": "Eu2O3", "space_group": "Ia-3", "share_of_atoms": 0.263, "formation_energy_eV_per_atom": -3.137}, {"formula": "EuO2", "space_group": "C2/m", "share_of_atoms": 0.158, "formation_energy_eV_per_atom": -2.653, "structure_is_by_analogy": true}], "energy_above_that_mixture_meV_per_atom": -5}, "notes_on_the_results": {"notes": ["Through its 7 O, Eu shares edges with 8 Eu and 1 Ru, and corners with 2 Eu and 1 Ru. Through its 6 O, Ru shares edges with 6 Eu, and corners with 6 Eu.", "The relaxed crystal is itself among the listed phases, one built by analogy with a form of Ho₆ReO₁₂.", "Its Eu has a moment of about 6 μB, which marks it as trivalent, or nearly so. The real trivalent ion has no moment in its ground state, since its orbital moment, which is left out here, cancels its spin. r²SCAN also puts its one empty majority-spin 4f level at or just above the Fermi level, which closes any real gap or makes it far too narrow.", "The magnetic order is undecided, since the lowest states are too close to rank with confidence.", "It has no gap, as the valence and conduction bands overlap, by at least 0.11 eV. r²SCAN puts europium's filled 4f states too high, which often closes a gap, and then makes its magnetic order unreliable. In that functional the crystal's electrons nearly fill whole bands, so the real one may well be a semiconductor."]}, "run_times": {"relaxation_and_ground_state": ["The learned potential PET-OMat, first guess at the structure, which DFT may not use (19 atoms): 8 s on 4 vCPUs (Intel Xeon).", "r²SCAN single point (19 atoms, 54 k-points, spin-polarised): 31 s on 4 vCPUs (Intel Xeon).", "r²SCAN single point, 23 runs (spin-polarised): from 10 s (19 atoms, 5×5×5 k-mesh, light settings) to 1.7 min (38 atoms, 64 k-points, light settings) on 16 vCPUs, summing to 15 min.", "r²SCAN relaxation, 2 runs (19 atoms, 160 k-points, spin-polarised): 33 s (6 steps) and 44 s (4 steps) on 16 vCPUs (Intel Xeon).", "r²SCAN single point with band energies, 2 runs (19 atoms, 325 k-points, spin-polarised): 51 s (bands at 31 k-points) and 1.9 min (bands at 172 k-points) on 16 vCPUs (Intel Xeon).", "Together these used 5.2 vCPU-hours."]}}